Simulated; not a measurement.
{"material": "amorphous Zr₀.₉La₀.₁O₁.₁₉N₀.₅₁ on GaN", "family": "amorphous insulators on GaN and silicon carbide", "design": {"channel": "GaN", "host": "Zr", "guest": "La", "share": 0.1, "nitrogen": 0.3}, "what": "one periodic stack of amorphous Zr₀.₉La₀.₁O₁.₁₉N₀.₅₁ and GaN(0001), with two interfaces", "formula": "Ga120La4Zr36H18N142O54", "method": "Quenched from the melt with the learned potential PET-MAD, and partly relaxed in r²SCAN with the channel's inner planes held. The barriers use this stack's line-up, HSE06 edges for the channel, and dielectric-dependent PBE0 edges for the vibrating glass. The channel is two mirrored halves, whose backs are capped with hydrogen and face each other across a gap.", "check_against_measurements": {"summary": "Barriers for holes were compared with 18 photoemission values from three groups, mostly of simple oxides on GaN. A change of insulator within one group's values was 0.63 eV off, against 1.03 eV for predicting no change, but among the metal oxides alone it was hardly better than predicting no change. Barriers for electrons failed the same check (1.6 eV off, no better than no change), and oxynitrides, the interface's own dipole and the other properties are unchecked.", "properties": {"barrier for holes": {"bar": "missed, with an error in a change of 0.63 eV, where 0.5 was allowed and predicting no change gives 1.03", "least_change_taken_as_resolved": "0.65 eV"}}, "failed": {"barrier for electrons": "an error in a change of 1.63 eV, against a bar of 0.50 and 1.60 for predicting no change"}}, "known_limit": "Against 12 measured cases on GaN and SiC, ten of this method's conduction edges were within about 0.8 eV, as often high as low. MgO's was about 3 eV too low, and that of an oxide of Al and Ti 1.5 eV too high. So a change in the barrier for electrons between insulators was no better than predicting none.", "caveats": ["By our own rule, a cell is partly crystallised if its cations' strongest Bragg peak is over half a perfect crystal's. Glassy ones have 0.15 to 0.4 of it, and some lie between.", "The hybrid's gaps of these glasses can miss those of real films by about 2 eV either way. Silica's is 9.9 eV against a measured 8.9 (Afanas'ev and Stesmans, 2000), and MgO's barriers on GaN are 2.3 eV for holes and 0.1 for electrons, against a measured 1.2 and 2.8 (Supardan and colleagues, 2019)."], "against_photoemission": "This very pair wasn't compared. In the check's ZrO₂ on GaN, the insulator's conduction edge over the channel's valence edge is 0.32 eV below one group's measured value, and the barrier for holes is 0.75 eV above one group's measured value. Nitrogen moves the valence edge, and this design may miss by another amount.", "quench_ps": 13.8, "partly_crystallised": false, "strongest_bragg_peak_of_the_cations": 0.207, "barriers_ev": {"electrons": 0.674, "holes": -0.079}, "r2scan_gap_at_one_k_point_ev": 2.115, "largest_force_left_ev_angstrom": 0.188, "structure_from_learned_potential": {"lattice_angstrom": [[9.567, 5.524, 0.0], [-9.567, 5.524, 0.0], [0.0, 0.0, 46.881]], "sites_fractional": [["Ga", 0.0069, 0.5062, 0.5996], ["Ga", 0.167, 0.8546, 0.5988], ["Ga", 0.0151, 0.0058, 0.5981], ["Ga", 0.1791, 0.339, 0.5988], ["Ga", 0.3398, 0.6732, 0.5976], ["Ga", 0.3173, 0.1536, 0.5973], ["Ga", 0.5187, 0.5031, 0.5976], ["Ga", 0.6745, 0.8416, 0.6003], ["Ga", 0.498, 0.0015, 0.5973], ["Ga", 0.6677, 0.3499, 0.5973], ["Ga", 0.8175, 0.6511, 0.5974], ["Ga", 0.8307, 0.1756, 0.6], ["N", 0.1711, 0.6796, 0.5872], ["N", 0.335, 0.0009, 0.5823], ["N", 0.166, 0.1746, 0.582], ["N", 0.345, 0.5061, 0.586], ["N", 0.508, 0.8385, 0.5849], ["N", 0.4876, 0.3229, 0.5846], ["N", 0.6683, 0.678, 0.5832], ["N", 0.8423, 0.0106, 0.5876], ["N", 0.6651, 0.175, 0.5853], ["N", 0.8435, 0.5009, 0.5829], ["N", 0.988, 0.8249, 0.5858], ["N", 0.0078, 0.3378, 0.5869], ["Ga", 0.1667, 0.6686, 0.544], ["Ga", 0.3337, 1.0, 0.5418], ["Ga", 0.1667, 0.1681, 0.5417], ["Ga", 0.335, 0.5003, 0.5435], ["Ga", 0.5017, 0.8339, 0.5432], ["Ga", 0.4978, 0.3312, 0.5428], ["Ga", 0.6668, 0.6689, 0.5423], ["Ga", 0.8346, 0.0015, 0.5443], ["Ga", 0.6665, 0.1679, 0.5434], ["Ga", 0.8351, 0.5, 0.5422], ["Ga", 0.9982, 0.8317, 0.5432], ["Ga", 0.001, 0.3335, 0.5441], ["N", 0.0, 0.5, 0.5294], ["N", 0.1667, 0.8333, 0.5294], ["N", 0.0, 0.0, 0.5294], ["N", 0.1667, 0.3333, 0.5294], ["N", 0.3333, 0.6667, 0.5294], ["N", 0.3333, 0.1667, 0.5294], ["N", 0.5, 0.5, 0.5294], ["N", 0.6667, 0.8333, 0.5294], ["N", 0.5, 0.0, 0.5294], ["N", 0.6667, 0.3333, 0.5294], ["N", 0.8333, 0.6667, 0.5294], ["N", 0.8333, 0.1667, 0.5294], ["Ga", 0.0, 0.5, 0.4877], ["Ga", 0.1667, 0.8333, 0.4877], ["Ga", 0.0, 0.0, 0.4877], ["Ga", 0.1667, 0.3333, 0.4877], ["Ga", 0.3333, 0.6667, 0.4877], ["Ga", 0.3333, 0.1667, 0.4877], ["Ga", 0.5, 0.5, 0.4877], ["Ga", 0.6667, 0.8333, 0.4877], ["Ga", 0.5, 0.0, 0.4877], ["Ga", 0.6667, 0.3333, 0.4877], ["Ga", 0.8333, 0.6667, 0.4877], ["Ga", 0.8333, 0.1667, 0.4877], ["N", 0.1667, 0.6667, 0.474], ["N", 0.3333, 1.0, 0.474], ["N", 0.1667, 0.1667, 0.474], ["N", 0.3333, 0.5, 0.474], ["N", 0.5, 0.8333, 0.474], ["N", 0.5, 0.3333, 0.474], ["N", 0.6667, 0.6667, 0.474], ["N", 0.8333, 1.0, 0.474], ["N", 0.6667, 0.1667, 0.474], ["N", 0.8333, 0.5, 0.474], ["N", 0.0, 0.8333, 0.474], ["N", 1.0, 0.3333, 0.474], ["Ga", 0.1667, 0.6667, 0.4323], ["Ga", 0.3333, 1.0, 0.4323], ["Ga", 0.1667, 0.1667, 0.4323], ["Ga", 0.3333, 0.5, 0.4323], ["Ga", 0.5, 0.8333, 0.4323], ["Ga", 0.5, 0.3333, 0.4323], ["Ga", 0.6667, 0.6667, 0.4323], ["Ga", 0.8333, 1.0, 0.4323], ["Ga", 0.6667, 0.1667, 0.4323], ["Ga", 0.8333, 0.5, 0.4323], ["Ga", 0.0, 0.8333, 0.4323], ["Ga", 1.0, 0.3333, 0.4323], ["N", 0.0, 0.5, 0.4186], ["N", 0.1667, 0.8333, 0.4186], ["N", 0.0, 0.0, 0.4186], ["N", 0.1667, 0.3333, 0.4186], ["N", 0.3333, 0.6667, 0.4186], ["N", 0.3333, 0.1667, 0.4186], ["N", 0.5, 0.5, 0.4186], ["N", 0.6667, 0.8333, 0.4186], ["N", 0.5, 0.0, 0.4186], ["N", 0.6667, 0.3333, 0.4186], ["N", 0.8333, 0.6667, 0.4186], ["N", 0.8333, 0.1667, 0.4186], ["Ga", 0.0, 0.5, 0.3769], ["Ga", 0.1667, 0.8333, 0.3769], ["Ga", 0.0, 0.0, 0.3769], ["Ga", 0.1667, 0.3333, 0.3769], ["Ga", 0.3333, 0.6667, 0.3769], ["Ga", 0.3333, 0.1667, 0.3769], ["Ga", 0.5, 0.5, 0.3769], ["Ga", 0.6667, 0.8333, 0.3769], ["Ga", 0.5, 0.0, 0.3769], ["Ga", 0.6667, 0.3333, 0.3769], ["Ga", 0.8333, 0.6667, 0.3769], ["Ga", 0.8333, 0.1667, 0.3769], ["N", 0.1667, 0.6667, 0.3632], ["N", 0.3333, 1.0, 0.3632], ["N", 0.1667, 0.1667, 0.3632], ["N", 0.3333, 0.5, 0.3632], ["N", 0.5, 0.8333, 0.3632], ["N", 0.5, 0.3333, 0.3632], ["N", 0.6667, 0.6667, 0.3632], ["N", 0.8333, 1.0, 0.3632], ["N", 0.6667, 0.1667, 0.3632], ["N", 0.8333, 0.5, 0.3632], ["N", 0.0, 0.8333, 0.3632], ["N", 1.0, 0.3333, 0.3632], ["H", 0.3333, 1.0, 0.3415], ["H", 0.1667, 0.1667, 0.3415], ["H", 0.3333, 0.5, 0.3415], ["H", 0.5, 0.8333, 0.3415], ["H", 0.6667, 0.6667, 0.3415], ["H", 0.6667, 0.1667, 0.3415], ["H", 0.8333, 0.5, 0.3415], ["H", 0.0, 0.8333, 0.3415], ["H", 1.0, 0.3333, 0.3415], ["Ga", 0.0052, 0.4976, 0.9993], ["Ga", 0.1677, 0.8344, 0.0], ["Ga", 0.0005, 0.9973, 0.9994], ["Ga", 0.1726, 0.3311, 0.0007], ["Ga", 0.3339, 0.6692, 0.9984], ["Ga", 0.3343, 0.1665, 0.0021], ["Ga", 0.4996, 0.4941, 0.9972], ["Ga", 0.671, 0.8327, 0.0069], ["Ga", 0.5106, 0.0064, 0.9995], ["Ga", 0.6704, 0.3336, 0.0021], ["Ga", 0.8397, 0.6644, 0.0016], ["Ga", 0.8423, 0.1715, 1.0], ["N", 0.1685, 0.6689, 0.0138], ["N", 0.3388, 0.9983, 0.013], ["N", 0.1652, 0.1618, 0.0145], ["N", 0.3384, 0.5037, 0.0123], ["N", 0.5042, 0.8359, 0.0129], ["N", 0.5021, 0.3325, 0.0146], ["N", 0.6678, 0.663, 0.013], ["N", 0.8358, 0.0021, 0.014], ["N", 0.6743, 0.1677, 0.0142], ["N", 0.8395, 0.4984, 0.0146], ["N", 0.0031, 0.8335, 0.0143], ["N", 0.0071, 0.3331, 0.0144], ["Ga", 0.1664, 0.6667, 0.0551], ["Ga", 0.3338, 0.9993, 0.0552], ["Ga", 0.1661, 0.1661, 0.0558], ["Ga", 0.3342, 0.5008, 0.0545], ["Ga", 0.4985, 0.8335, 0.0557], ["Ga", 0.5003, 0.3336, 0.0557], ["Ga", 0.6662, 0.6639, 0.0558], ["Ga", 0.8355, 0.0024, 0.0561], ["Ga", 0.6678, 0.1668, 0.0556], ["Ga", 0.8349, 0.4996, 0.0558], ["Ga", 0.001, 0.8337, 0.0556], ["Ga", 0.0011, 0.3339, 0.0555], ["N", 0.0, 0.5, 0.0691], ["N", 0.1667, 0.8333, 0.0691], ["N", 0.0, 0.0, 0.0691], ["N", 0.1667, 0.3333, 0.0691], ["N", 0.3333, 0.6667, 0.0691], ["N", 0.3333, 0.1667, 0.0691], ["N", 0.5, 0.5, 0.0691], ["N", 0.6667, 0.8333, 0.0691], ["N", 0.5, 0.0, 0.0691], ["N", 0.6667, 0.3333, 0.0691], ["N", 0.8333, 0.6667, 0.0691], ["N", 0.8333, 0.1667, 0.0691], ["Ga", 0.0, 0.5, 0.1108], ["Ga", 0.1667, 0.8333, 0.1108], ["Ga", 0.0, 0.0, 0.1108], ["Ga", 0.1667, 0.3333, 0.1108], ["Ga", 0.3333, 0.6667, 0.1108], ["Ga", 0.3333, 0.1667, 0.1108], ["Ga", 0.5, 0.5, 0.1108], ["Ga", 0.6667, 0.8333, 0.1108], ["Ga", 0.5, 0.0, 0.1108], ["Ga", 0.6667, 0.3333, 0.1108], ["Ga", 0.8333, 0.6667, 0.1108], ["Ga", 0.8333, 0.1667, 0.1108], ["N", 0.1667, 0.6667, 0.1245], ["N", 0.3333, 1.0, 0.1245], ["N", 0.1667, 0.1667, 0.1245], ["N", 0.3333, 0.5, 0.1245], ["N", 0.5, 0.8333, 0.1245], ["N", 0.5, 0.3333, 0.1245], ["N", 0.6667, 0.6667, 0.1245], ["N", 0.8333, 1.0, 0.1245], ["N", 0.6667, 0.1667, 0.1245], ["N", 0.8333, 0.5, 0.1245], ["N", 0.0, 0.8333, 0.1245], ["N", 1.0, 0.3333, 0.1245], ["Ga", 0.1667, 0.6667, 0.1662], ["Ga", 0.3333, 1.0, 0.1662], ["Ga", 0.1667, 0.1667, 0.1662], ["Ga", 0.3333, 0.5, 0.1662], ["Ga", 0.5, 0.8333, 0.1662], ["Ga", 0.5, 0.3333, 0.1662], ["Ga", 0.6667, 0.6667, 0.1662], ["Ga", 0.8333, 1.0, 0.1662], ["Ga", 0.6667, 0.1667, 0.1662], ["Ga", 0.8333, 0.5, 0.1662], ["Ga", 0.0, 0.8333, 0.1662], ["Ga", 1.0, 0.3333, 0.1662], ["N", 0.0, 0.5, 0.1799], ["N", 0.1667, 0.8333, 0.1799], ["N", 0.0, 0.0, 0.1799], ["N", 0.1667, 0.3333, 0.1799], ["N", 0.3333, 0.6667, 0.1799], ["N", 0.3333, 0.1667, 0.1799], ["N", 0.5, 0.5, 0.1799], ["N", 0.6667, 0.8333, 0.1799], ["N", 0.5, 0.0, 0.1799], ["N", 0.6667, 0.3333, 0.1799], ["N", 0.8333, 0.6667, 0.1799], ["N", 0.8333, 0.1667, 0.1799], ["Ga", 0.0, 0.5, 0.2216], ["Ga", 0.1667, 0.8333, 0.2216], ["Ga", 0.0, 0.0, 0.2216], ["Ga", 0.1667, 0.3333, 0.2216], ["Ga", 0.3333, 0.6667, 0.2216], ["Ga", 0.3333, 0.1667, 0.2216], ["Ga", 0.5, 0.5, 0.2216], ["Ga", 0.6667, 0.8333, 0.2216], ["Ga", 0.5, 0.0, 0.2216], ["Ga", 0.6667, 0.3333, 0.2216], ["Ga", 0.8333, 0.6667, 0.2216], ["Ga", 0.8333, 0.1667, 0.2216], ["N", 0.1667, 0.6667, 0.2353], ["N", 0.3333, 1.0, 0.2353], ["N", 0.1667, 0.1667, 0.2353], ["N", 0.3333, 0.5, 0.2353], ["N", 0.5, 0.8333, 0.2353], ["N", 0.5, 0.3333, 0.2353], ["N", 0.6667, 0.6667, 0.2353], ["N", 0.8333, 1.0, 0.2353], ["N", 0.6667, 0.1667, 0.2353], ["N", 0.8333, 0.5, 0.2353], ["N", 0.0, 0.8333, 0.2353], ["N", 1.0, 0.3333, 0.2353], ["H", 0.3333, 1.0, 0.257], ["H", 0.1667, 0.1667, 0.257], ["H", 0.3333, 0.5, 0.257], ["H", 0.5, 0.8333, 0.257], ["H", 0.6667, 0.6667, 0.257], ["H", 0.6667, 0.1667, 0.257], ["H", 0.8333, 0.5, 0.257], ["H", 0.0, 0.8333, 0.257], ["H", 1.0, 0.3333, 0.257], ["O", 0.2273, 0.3345, 0.6389], ["N", 0.4619, 0.9719, 0.6365], ["O", 0.1372, 0.8978, 0.8266], ["Zr", 0.3606, 0.0676, 0.8187], ["N", 0.8703, 0.8164, 0.7974], ["O", 0.315, 0.8559, 0.9103], ["O", 0.7864, 0.1992, 0.6384], ["O", 0.902, 0.2739, 0.9067], ["Zr", 0.7242, 0.2185, 0.9354], ["O", 0.4177, 0.8808, 0.7496], ["Zr", 0.9394, 0.8237, 0.933], ["N", 0.0411, 0.4943, 0.96], ["Zr", 0.0606, 0.3518, 0.9364], ["O", 0.3328, 0.7147, 0.9611], ["Zr", 0.6044, 0.1139, 0.6633], ["O", 0.5373, 0.0526, 0.9597], ["Zr", 0.7804, 0.873, 0.7608], ["O", 0.1619, 0.8498, 0.9584], ["N", 0.0094, 0.6257, 0.8489], ["Zr", 0.5416, 0.8845, 0.7165], ["O", 0.7039, 0.8517, 0.6399], ["N", 0.7853, 0.5908, 0.6989], ["O", 0.7864, 0.3227, 0.8571], ["O", 0.2056, 0.0146, 0.7684], ["N", 0.1744, 0.0239, 0.6267], ["O", 0.0389, 0.9517, 0.9017], ["Zr", 0.8106, 0.9475, 0.6736], ["O", 0.708, 0.0452, 0.6912], ["N", 0.7411, 0.6774, 0.8484], ["N", 0.6137, 0.8223, 0.7937], ["O", 0.5306, 0.4343, 0.9015], ["O", 0.0475, 0.8223, 0.7317], ["Zr", 0.1907, 0.4891, 0.7335], ["Zr", 0.4571, 0.6204, 0.78], ["Zr", 0.6464, 0.4613, 0.6663], ["O", 0.4613, 0.6972, 0.8959], ["O", 0.4079, 0.9976, 0.8562], ["O", 0.1831, 0.3069, 0.9615], ["Zr", 0.1945, 0.6784, 0.8186], ["N", 0.6746, 0.5066, 0.6238], ["Zr", 0.1503, 0.1292, 0.6608], ["O", 0.4484, 0.9697, 0.6928], ["O", 0.0007, 0.4846, 0.6388], ["O", 0.3182, 0.1518, 0.963], ["Zr", 0.8627, 0.1881, 0.7276], ["Zr", 0.2131, 0.8331, 0.7585], ["O", 0.6787, 0.659, 0.7567], ["Zr", 0.8836, 0.6577, 0.8206], ["Zr", 0.7471, 0.8465, 0.8286], ["Zr", 0.5709, 0.9917, 0.7836], ["O", 0.1339, 0.7571, 0.6705], ["N", 0.4969, 0.4987, 0.6809], ["Zr", 0.9733, 0.3352, 0.664], ["La", 0.0816, 0.3135, 0.7967], ["O", 0.2261, 0.368, 0.9077], ["N", 0.4193, 0.5048, 0.8557], ["Zr", 0.1459, 0.1272, 0.7375], ["Zr", 0.166, 0.6763, 0.9383], ["Zr", 0.5568, 0.2497, 0.8843], ["Zr", 0.3331, 0.5166, 0.6668], ["O", 0.6875, 0.3409, 0.963], ["Zr", 0.3321, 0.8135, 0.6629], ["Zr", 0.0616, 0.003, 0.8044], ["Zr", 0.4209, 0.3715, 0.8271], ["Zr", 0.9322, 0.49, 0.8847], ["N", 0.1587, 0.4268, 0.6921], ["N", 0.3798, 0.1568, 0.9092], ["O", 0.9712, 0.0999, 0.7151], ["O", 0.0004, 0.6799, 0.9106], ["O", 0.8638, 0.1951, 0.9602], ["O", 0.9795, 0.9179, 0.6727], ["N", 0.7381, 0.3865, 0.9091], ["O", 0.1231, 0.5319, 0.9051], ["O", 0.85, 0.3163, 0.6967], ["La", 0.9023, 0.5285, 0.7501], ["O", 0.9356, 0.0356, 0.8333], ["O", 0.4138, 0.7189, 0.6887], ["O", 0.9815, 0.0663, 0.7698], ["O", 0.6042, 0.09, 0.9006], ["O", 0.658, 0.9105, 0.8615], ["O", 0.4213, 0.6096, 0.7377], ["O", 0.2127, 0.3179, 0.7515], ["O", 0.4877, 0.471, 0.7912], ["O", 0.7511, 0.138, 0.8129], ["O", 0.7949, 0.4756, 0.7973], ["O", 0.3047, 0.7139, 0.8558], ["Zr", 0.6909, 0.286, 0.8165], ["O", 0.0883, 0.3909, 0.8489], ["Zr", 0.3467, 0.3109, 0.9327], ["Zr", 0.5922, 0.6253, 0.8825], ["N", 0.9811, 0.3625, 0.7535], ["O", 0.972, 0.1411, 0.6572], ["O", 0.9525, 0.9549, 0.9624], ["O", 0.3344, 0.8686, 0.8001], ["N", 0.5277, 0.1488, 0.7911], ["Zr", 0.9857, 0.7624, 0.6923], ["La", 0.1486, 0.8683, 0.8761], ["La", 0.8545, 0.1546, 0.8631], ["O", 0.7412, 0.6975, 0.916], ["O", 0.5575, 0.2594, 0.6685], ["O", 0.8442, 0.6488, 0.9627], ["N", 0.2455, 0.1882, 0.8173], ["N", 0.7112, 0.8285, 0.7123], ["N", 0.7021, 0.0228, 0.7499], ["Zr", 0.3601, 0.0202, 0.9397], ["O", 0.3273, 0.6529, 0.6371], ["N", 0.5007, 0.4599, 0.9579], ["Zr", 0.2586, 0.5093, 0.8741], ["O", 0.23, 0.1371, 0.6992], ["Zr", 0.4718, 0.8771, 0.8801], ["Zr", 0.6839, 0.5034, 0.9375], ["Zr", 0.614, 0.6227, 0.7164], ["N", 0.5234, 0.2723, 0.8412], ["N", 0.2521, 0.5593, 0.7935], ["O", 0.0602, 0.6895, 0.7863], ["O", 0.1435, 0.646, 0.7351]]}, "structure_after_r2scan": {"lattice_angstrom": [[9.567, 5.524, 0.0], [-9.567, 5.524, 0.0], [0.0, 0.0, 46.881]], "sites_fractional": [["Ga", 0.0049, 0.5044, 0.5994], ["Ga", 0.165, 0.8526, 0.5995], ["Ga", 0.0138, 0.0043, 0.5984], ["Ga", 0.1741, 0.3365, 0.5991], ["Ga", 0.339, 0.6709, 0.598], ["Ga", 0.3148, 0.1519, 0.5976], ["Ga", 0.5179, 0.502, 0.598], ["Ga", 0.6727, 0.8385, 0.6005], ["Ga", 0.4973, 0.0008, 0.5976], ["Ga", 0.6667, 0.3487, 0.5979], ["Ga", 0.8158, 0.65, 0.5978], ["Ga", 0.8276, 0.1723, 0.5991], ["N", 0.1704, 0.6776, 0.5872], ["N", 0.3325, 0.9992, 0.5826], ["N", 0.1648, 0.1741, 0.5821], ["N", 0.3426, 0.503, 0.5864], ["N", 0.5065, 0.8365, 0.585], ["N", 0.4869, 0.3218, 0.5849], ["N", 0.6668, 0.6759, 0.583], ["N", 0.8405, 0.0078, 0.5874], ["N", 0.6631, 0.174, 0.5848], ["N", 0.8413, 0.4998, 0.583], ["N", 0.9873, 0.8238, 0.5858], ["N", 0.0047, 0.3357, 0.5862], ["Ga", 0.1668, 0.6688, 0.5443], ["Ga", 0.3335, 0.9999, 0.5422], ["Ga", 0.1667, 0.1682, 0.5419], ["Ga", 0.3348, 0.4998, 0.5439], ["Ga", 0.5016, 0.8336, 0.5435], ["Ga", 0.4976, 0.3309, 0.5431], ["Ga", 0.6667, 0.6686, 0.5424], ["Ga", 0.8344, 0.001, 0.5444], ["Ga", 0.6659, 0.1679, 0.5434], ["Ga", 0.8348, 0.4998, 0.5424], ["Ga", 0.998, 0.8313, 0.5435], ["Ga", 0.0008, 0.3333, 0.544], ["N", 0.0, 0.5, 0.5294], ["N", 0.1667, 0.8333, 0.5294], ["N", 0.0, 0.0, 0.5294], ["N", 0.1667, 0.3333, 0.5294], ["N", 0.3333, 0.6667, 0.5294], ["N", 0.3333, 0.1667, 0.5294], ["N", 0.5, 0.5, 0.5294], ["N", 0.6667, 0.8333, 0.5294], ["N", 0.5, 0.0, 0.5294], ["N", 0.6667, 0.3333, 0.5294], ["N", 0.8333, 0.6667, 0.5294], ["N", 0.8333, 0.1667, 0.5294], ["Ga", 0.0, 0.5, 0.4877], ["Ga", 0.1667, 0.8333, 0.4877], ["Ga", 0.0, 0.0, 0.4877], ["Ga", 0.1667, 0.3333, 0.4877], ["Ga", 0.3333, 0.6667, 0.4877], ["Ga", 0.3333, 0.1667, 0.4877], ["Ga", 0.5, 0.5, 0.4877], ["Ga", 0.6667, 0.8333, 0.4877], ["Ga", 0.5, 0.0, 0.4877], ["Ga", 0.6667, 0.3333, 0.4877], ["Ga", 0.8333, 0.6667, 0.4877], ["Ga", 0.8333, 0.1667, 0.4877], ["N", 0.1667, 0.6667, 0.474], ["N", 0.3333, 1.0, 0.474], ["N", 0.1667, 0.1667, 0.474], ["N", 0.3333, 0.5, 0.474], ["N", 0.5, 0.8333, 0.474], ["N", 0.5, 0.3333, 0.474], ["N", 0.6667, 0.6667, 0.474], ["N", 0.8333, 1.0, 0.474], ["N", 0.6667, 0.1667, 0.474], ["N", 0.8333, 0.5, 0.474], ["N", 0.0, 0.8333, 0.474], ["N", 1.0, 0.3333, 0.474], ["Ga", 0.1667, 0.6667, 0.4323], ["Ga", 0.3333, 1.0, 0.4323], ["Ga", 0.1667, 0.1667, 0.4323], ["Ga", 0.3333, 0.5, 0.4323], ["Ga", 0.5, 0.8333, 0.4323], ["Ga", 0.5, 0.3333, 0.4323], ["Ga", 0.6667, 0.6667, 0.4323], ["Ga", 0.8333, 1.0, 0.4323], ["Ga", 0.6667, 0.1667, 0.4323], ["Ga", 0.8333, 0.5, 0.4323], ["Ga", 0.0, 0.8333, 0.4323], ["Ga", 1.0, 0.3333, 0.4323], ["N", 0.0, 0.5, 0.4186], ["N", 0.1667, 0.8333, 0.4186], ["N", 0.0, 0.0, 0.4186], ["N", 0.1667, 0.3333, 0.4186], ["N", 0.3333, 0.6667, 0.4186], ["N", 0.3333, 0.1667, 0.4186], ["N", 0.5, 0.5, 0.4186], ["N", 0.6667, 0.8333, 0.4186], ["N", 0.5, 0.0, 0.4186], ["N", 0.6667, 0.3333, 0.4186], ["N", 0.8333, 0.6667, 0.4186], ["N", 0.8333, 0.1667, 0.4186], ["Ga", 0.0, 0.5, 0.3769], ["Ga", 0.1667, 0.8333, 0.3769], ["Ga", 0.0, 0.0, 0.3769], ["Ga", 0.1667, 0.3333, 0.3769], ["Ga", 0.3333, 0.6667, 0.3769], ["Ga", 0.3333, 0.1667, 0.3769], ["Ga", 0.5, 0.5, 0.3769], ["Ga", 0.6667, 0.8333, 0.3769], ["Ga", 0.5, 0.0, 0.3769], ["Ga", 0.6667, 0.3333, 0.3769], ["Ga", 0.8333, 0.6667, 0.3769], ["Ga", 0.8333, 0.1667, 0.3769], ["N", 0.1667, 0.6667, 0.3632], ["N", 0.3333, 1.0, 0.3632], ["N", 0.1667, 0.1667, 0.3632], ["N", 0.3333, 0.5, 0.3632], ["N", 0.5, 0.8333, 0.3632], ["N", 0.5, 0.3333, 0.3632], ["N", 0.6667, 0.6667, 0.3632], ["N", 0.8333, 1.0, 0.3632], ["N", 0.6667, 0.1667, 0.3632], ["N", 0.8333, 0.5, 0.3632], ["N", 0.0, 0.8333, 0.3632], ["N", 1.0, 0.3333, 0.3632], ["H", 0.3333, 1.0, 0.3415], ["H", 0.1667, 0.1667, 0.3415], ["H", 0.3333, 0.5, 0.3415], ["H", 0.5, 0.8333, 0.3415], ["H", 0.6667, 0.6667, 0.3415], ["H", 0.6667, 0.1667, 0.3415], ["H", 0.8333, 0.5, 0.3415], ["H", 0.0, 0.8333, 0.3415], ["H", 1.0, 0.3333, 0.3415], ["Ga", 0.0009, 0.4957, 0.9993], ["Ga", 0.1627, 0.8325, 0.0001], ["Ga", 0.9951, 0.9949, 0.9989], ["Ga", 0.168, 0.3291, 0.0006], ["Ga", 0.3298, 0.6682, 0.998], ["Ga", 0.33, 0.165, 0.0019], ["Ga", 0.495, 0.4918, 0.9963], ["Ga", 0.6687, 0.8323, 0.006], ["Ga", 0.506, 0.0052, 0.9992], ["Ga", 0.6665, 0.3327, 0.0016], ["Ga", 0.8347, 0.6625, 0.001], ["Ga", 0.8375, 0.17, 0.9998], ["N", 0.1648, 0.6675, 0.0139], ["N", 0.3347, 0.997, 0.013], ["N", 0.1609, 0.1597, 0.0144], ["N", 0.3345, 0.5022, 0.0121], ["N", 0.5012, 0.8349, 0.0125], ["N", 0.4983, 0.3309, 0.0143], ["N", 0.6636, 0.6616, 0.0127], ["N", 0.8325, 0.0018, 0.0141], ["N", 0.6701, 0.1668, 0.0141], ["N", 0.8353, 0.4972, 0.0145], ["N", 0.9982, 0.8315, 0.0142], ["N", 0.003, 0.3311, 0.0144], ["Ga", 0.1659, 0.6666, 0.055], ["Ga", 0.3333, 0.9992, 0.055], ["Ga", 0.1654, 0.1657, 0.0556], ["Ga", 0.3339, 0.5006, 0.0542], ["Ga", 0.4983, 0.8335, 0.0553], ["Ga", 0.4999, 0.3335, 0.0554], ["Ga", 0.6657, 0.6638, 0.0554], ["Ga", 0.835, 0.0022, 0.0559], ["Ga", 0.6674, 0.1668, 0.0554], ["Ga", 0.8345, 0.4995, 0.0555], ["Ga", 0.0002, 0.8334, 0.0554], ["Ga", 0.0006, 0.3335, 0.0554], ["N", 0.0, 0.5, 0.0691], ["N", 0.1667, 0.8333, 0.0691], ["N", 0.0, 0.0, 0.0691], ["N", 0.1667, 0.3333, 0.0691], ["N", 0.3333, 0.6667, 0.0691], ["N", 0.3333, 0.1667, 0.0691], ["N", 0.5, 0.5, 0.0691], ["N", 0.6667, 0.8333, 0.0691], ["N", 0.5, 0.0, 0.0691], ["N", 0.6667, 0.3333, 0.0691], ["N", 0.8333, 0.6667, 0.0691], ["N", 0.8333, 0.1667, 0.0691], ["Ga", 0.0, 0.5, 0.1108], ["Ga", 0.1667, 0.8333, 0.1108], ["Ga", 0.0, 0.0, 0.1108], ["Ga", 0.1667, 0.3333, 0.1108], ["Ga", 0.3333, 0.6667, 0.1108], ["Ga", 0.3333, 0.1667, 0.1108], ["Ga", 0.5, 0.5, 0.1108], ["Ga", 0.6667, 0.8333, 0.1108], ["Ga", 0.5, 0.0, 0.1108], ["Ga", 0.6667, 0.3333, 0.1108], ["Ga", 0.8333, 0.6667, 0.1108], ["Ga", 0.8333, 0.1667, 0.1108], ["N", 0.1667, 0.6667, 0.1245], ["N", 0.3333, 1.0, 0.1245], ["N", 0.1667, 0.1667, 0.1245], ["N", 0.3333, 0.5, 0.1245], ["N", 0.5, 0.8333, 0.1245], ["N", 0.5, 0.3333, 0.1245], ["N", 0.6667, 0.6667, 0.1245], ["N", 0.8333, 1.0, 0.1245], ["N", 0.6667, 0.1667, 0.1245], ["N", 0.8333, 0.5, 0.1245], ["N", 0.0, 0.8333, 0.1245], ["N", 1.0, 0.3333, 0.1245], ["Ga", 0.1667, 0.6667, 0.1662], ["Ga", 0.3333, 1.0, 0.1662], ["Ga", 0.1667, 0.1667, 0.1662], ["Ga", 0.3333, 0.5, 0.1662], ["Ga", 0.5, 0.8333, 0.1662], ["Ga", 0.5, 0.3333, 0.1662], ["Ga", 0.6667, 0.6667, 0.1662], ["Ga", 0.8333, 1.0, 0.1662], ["Ga", 0.6667, 0.1667, 0.1662], ["Ga", 0.8333, 0.5, 0.1662], ["Ga", 0.0, 0.8333, 0.1662], ["Ga", 1.0, 0.3333, 0.1662], ["N", 0.0, 0.5, 0.1799], ["N", 0.1667, 0.8333, 0.1799], ["N", 0.0, 0.0, 0.1799], ["N", 0.1667, 0.3333, 0.1799], ["N", 0.3333, 0.6667, 0.1799], ["N", 0.3333, 0.1667, 0.1799], ["N", 0.5, 0.5, 0.1799], ["N", 0.6667, 0.8333, 0.1799], ["N", 0.5, 0.0, 0.1799], ["N", 0.6667, 0.3333, 0.1799], ["N", 0.8333, 0.6667, 0.1799], ["N", 0.8333, 0.1667, 0.1799], ["Ga", 0.0, 0.5, 0.2216], ["Ga", 0.1667, 0.8333, 0.2216], ["Ga", 0.0, 0.0, 0.2216], ["Ga", 0.1667, 0.3333, 0.2216], ["Ga", 0.3333, 0.6667, 0.2216], ["Ga", 0.3333, 0.1667, 0.2216], ["Ga", 0.5, 0.5, 0.2216], ["Ga", 0.6667, 0.8333, 0.2216], ["Ga", 0.5, 0.0, 0.2216], ["Ga", 0.6667, 0.3333, 0.2216], ["Ga", 0.8333, 0.6667, 0.2216], ["Ga", 0.8333, 0.1667, 0.2216], ["N", 0.1667, 0.6667, 0.2353], ["N", 0.3333, 1.0, 0.2353], ["N", 0.1667, 0.1667, 0.2353], ["N", 0.3333, 0.5, 0.2353], ["N", 0.5, 0.8333, 0.2353], ["N", 0.5, 0.3333, 0.2353], ["N", 0.6667, 0.6667, 0.2353], ["N", 0.8333, 1.0, 0.2353], ["N", 0.6667, 0.1667, 0.2353], ["N", 0.8333, 0.5, 0.2353], ["N", 0.0, 0.8333, 0.2353], ["N", 1.0, 0.3333, 0.2353], ["H", 0.3333, 1.0, 0.257], ["H", 0.1667, 0.1667, 0.257], ["H", 0.3333, 0.5, 0.257], ["H", 0.5, 0.8333, 0.257], ["H", 0.6667, 0.6667, 0.257], ["H", 0.6667, 0.1667, 0.257], ["H", 0.8333, 0.5, 0.257], ["H", 0.0, 0.8333, 0.257], ["H", 1.0, 0.3333, 0.257], ["O", 0.1971, 0.3271, 0.64], ["N", 0.4673, 0.975, 0.6365], ["O", 0.1275, 0.8921, 0.8277], ["Zr", 0.3444, 0.0612, 0.8189], ["N", 0.855, 0.8112, 0.7982], ["O", 0.2989, 0.8491, 0.9108], ["O", 0.7844, 0.1912, 0.6369], ["O", 0.8864, 0.2636, 0.907], ["Zr", 0.7105, 0.2115, 0.9349], ["O", 0.3974, 0.8646, 0.7502], ["Zr", 0.9207, 0.8146, 0.9327], ["N", 0.0275, 0.4873, 0.9601], ["Zr", 0.0465, 0.3436, 0.9367], ["O", 0.32, 0.7099, 0.9609], ["Zr", 0.6098, 0.1155, 0.6643], ["O", 0.5255, 0.0478, 0.9596], ["Zr", 0.7799, 0.867, 0.7594], ["O", 0.15, 0.8443, 0.9591], ["N", 0.9801, 0.6152, 0.8484], ["Zr", 0.5235, 0.8725, 0.7169], ["O", 0.6992, 0.8385, 0.6399], ["N", 0.7901, 0.5838, 0.6984], ["O", 0.7568, 0.3049, 0.8569], ["O", 0.1937, 0.0077, 0.771], ["N", 0.1705, 0.0245, 0.6268], ["O", 0.0292, 0.9469, 0.9028], ["Zr", 0.7939, 0.9178, 0.6758], ["O", 0.6952, 0.0224, 0.6906], ["N", 0.7086, 0.6618, 0.8465], ["N", 0.6013, 0.8125, 0.7907], ["O", 0.5154, 0.4261, 0.9005], ["O", 0.0502, 0.8407, 0.7306], ["Zr", 0.16, 0.4749, 0.734], ["Zr", 0.4156, 0.6163, 0.7825], ["Zr", 0.643, 0.4624, 0.667], ["O", 0.4368, 0.6841, 0.8957], ["O", 0.3945, 0.9962, 0.8572], ["O", 0.1718, 0.3023, 0.9617], ["Zr", 0.1646, 0.6716, 0.8196], ["N", 0.6734, 0.5071, 0.6241], ["Zr", 0.1349, 0.1177, 0.662], ["O", 0.4434, 0.9674, 0.6923], ["O", 0.9971, 0.4788, 0.6381], ["O", 0.3048, 0.1461, 0.9632], ["Zr", 0.846, 0.1703, 0.7253], ["Zr", 0.1933, 0.8247, 0.7593], ["O", 0.7252, 0.6553, 0.7529], ["Zr", 0.8513, 0.6423, 0.8197], ["Zr", 0.7229, 0.8347, 0.8273], ["Zr", 0.5562, 0.9821, 0.7823], ["O", 0.1342, 0.7619, 0.666], ["N", 0.4878, 0.4941, 0.6819], ["Zr", 0.9692, 0.3249, 0.6625], ["La", 0.0308, 0.2918, 0.7955], ["O", 0.2101, 0.3591, 0.9077], ["N", 0.3939, 0.4965, 0.8544], ["Zr", 0.1281, 0.1086, 0.7398], ["Zr", 0.15, 0.6702, 0.9386], ["Zr", 0.5416, 0.2396, 0.8829], ["Zr", 0.3211, 0.5118, 0.6685], ["O", 0.6781, 0.3371, 0.9626], ["Zr", 0.3316, 0.8145, 0.662], ["Zr", 0.045, 0.9981, 0.8082], ["Zr", 0.4049, 0.3685, 0.8256], ["Zr", 0.9169, 0.4735, 0.8831], ["N", 0.1406, 0.4141, 0.6929], ["N", 0.3722, 0.1526, 0.91], ["O", 0.9314, 0.0447, 0.7207], ["O", 0.9857, 0.6736, 0.9111], ["O", 0.8519, 0.189, 0.9602], ["O", 0.971, 0.9014, 0.6724], ["N", 0.7245, 0.3777, 0.908], ["O", 0.1068, 0.5252, 0.906], ["O", 0.8261, 0.2876, 0.6925], ["La", 0.8722, 0.5306, 0.7485], ["O", 0.9134, 0.0249, 0.8353], ["O", 0.3868, 0.7048, 0.6903], ["O", 0.9673, 0.0594, 0.7734], ["O", 0.5926, 0.0789, 0.9002], ["O", 0.6303, 0.8951, 0.86], ["O", 0.4033, 0.5926, 0.74], ["O", 0.1806, 0.301, 0.7512], ["O", 0.4664, 0.4769, 0.7896], ["O", 0.7498, 0.1417, 0.8108], ["O", 0.7668, 0.4629, 0.7957], ["O", 0.2796, 0.7071, 0.8564], ["Zr", 0.6731, 0.2765, 0.8155], ["O", 0.0487, 0.3887, 0.8538], ["Zr", 0.3337, 0.3045, 0.9327], ["Zr", 0.5683, 0.6143, 0.8819], ["N", 0.9541, 0.3489, 0.7511], ["O", 0.9536, 0.1212, 0.6627], ["O", 0.9329, 0.944, 0.9627], ["O", 0.3157, 0.8552, 0.8007], ["N", 0.5102, 0.1351, 0.791], ["Zr", 0.9916, 0.7545, 0.6923], ["La", 0.1304, 0.8562, 0.8768], ["La", 0.8261, 0.1388, 0.8641], ["O", 0.7253, 0.6906, 0.9147], ["O", 0.559, 0.2602, 0.6678], ["O", 0.8297, 0.6413, 0.9623], ["N", 0.2308, 0.1823, 0.8179], ["N", 0.674, 0.8002, 0.7133], ["N", 0.6852, 0.0167, 0.7485], ["Zr", 0.3462, 0.0135, 0.9401], ["O", 0.3294, 0.6509, 0.6374], ["N", 0.4907, 0.4554, 0.9571], ["Zr", 0.2363, 0.5007, 0.8748], ["O", 0.2106, 0.1331, 0.7007], ["Zr", 0.4511, 0.8674, 0.8803], ["Zr", 0.6728, 0.4963, 0.9363], ["Zr", 0.5883, 0.6001, 0.7205], ["N", 0.5052, 0.2667, 0.8399], ["N", 0.2091, 0.5426, 0.7941], ["O", 0.0361, 0.6851, 0.7861], ["O", 0.1142, 0.6398, 0.7334]]}, "definitions": "The barrier for holes is the channel's valence edge less the insulator's, and that for electrons is the insulator's conduction edge less the channel's. By our own rule, the glass's valence edge passes over one filled level for every 20 anions, which in oxides usually puts it 0.2 to 0.7 eV under the highest, and with nitrogen can put it further. Its conduction edge passes over up to as many empty levels that are spread over fewer than ten atoms.", "run_times": ["r²SCAN and HSE06 on the channel's crystal (4 atoms): 11 s on 16 vCPUs (Intel Xeon).", "melt, quench and vibrations of the glass with PET-MAD, 6 runs (105 atoms): 1,025 to 2,297 s each on 4 vCPUs (AMD EPYC, Intel Xeon).", "r²SCAN relaxation of the glass in the DFT code, 6 runs (105 atoms): 281 to 711 s each on 16 vCPUs (AMD EPYC, Intel Xeon).", "levels of the glass in the DFT code, once with HSE06 and twice with dielectric-dependent PBE0, 6 runs (105 atoms): 314 to 568 s each on 16 vCPUs (AMD EPYC, Intel Xeon).", "melt and quench of the insulator on the channel with PET-MAD, 10 runs (284 atoms): 699 to 1,599 s each on 16 vCPUs (AMD EPYC, Intel Xeon).", "r²SCAN relaxation of the stack in the DFT code, 10 runs (374 atoms): 461 to 2,555 s each on 16 vCPUs (AMD EPYC, Intel Xeon)."]}